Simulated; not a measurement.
{"formula": "Na3WO4Cl", "space_group": "P4/nmm", "property": "relaxed structure and ground state", "method": {"name": "r²SCAN+D4", "program": "dft", "in_general": "The crystal is relaxed with density functional theory in a plane-wave PAW code, using r²SCAN+D4, with spin. That is r²SCAN, a meta-GGA functional, with the D4 correction for dispersion forces. DFT starts from a learned potential's guess (PET-MAD or PET-OMat) where that lies near the starting structure, and from the starting structure too where the guess goes far. A few collinear magnetic orders are tried wherever a moment survives, and the relaxation keeps the starting symmetry unless such an order lowers it. All this is at 0 K, for perfectly ordered crystals, without zero-point energy, spin–orbit coupling or a Hubbard U. D4 adds an attraction between pairs of atoms, whose strength goes by their elements, their numbers of neighbours and their estimated charges, and a term for triples. For many elements the pairs' strength can change abruptly with the number of neighbours, which put steps of up to 40 meV per atom in the energies of their measured crystals as we scaled the cells. Such steps turned up with Be, Na, Mg, K, Ca, Cr, Mn, Fe, Co, Ni, Rb, Sr, Tc, Ru, Pd, In, Sn, Cs, Ba, Eu, Re, Os, Tl and Pb, though seldom with some of them. Smaller ones, of up to about 7 meV per atom, also turned up with some of the other elements, most often Mo and W."}, "notes": ["The dispersion term of r²SCAN+D4 can change abruptly with an atom's number of neighbours. As we scaled measured crystals' cells, this put steps of up to 18 meV per atom in the energies of some with Na. We didn't check this crystal or its elements' references for such a step. One could make its cell and energy wrong."], "structure": {"origin_choice": 2, "cell": {"a": 7.439, "c": 5.289}, "sites": [["Na", "2c", 0.25, 0.25, 0.3522], ["Na", "4d", 0, 0, 0], ["W", "2b", 0.75, 0.25, 0.5], ["O", "8i", 0.25, 0.5588, 0.2972], ["Cl", "2c", 0.25, 0.25, 0.8371]], "relaxed_in": "r²SCAN+D4", "starting_structure": "a measured one from the Crystallography Open Database", "before_relaxation": {"space_group": "P4/nmm", "origin_choice": 2, "cell": {"a": 7.518, "c": 5.36}, "sites": [["Na", "2c", 0.25, 0.25, 0.3603], ["Na", "4d", 0, 0, 0], ["W", "2b", 0.75, 0.25, 0.5], ["O", "8i", 0.25, 0.5611, 0.3019], ["Cl", "2c", 0.25, 0.25, 0.8435]]}}, "values": {"volume_Å3_per_atom": 16.26, "density_g_per_cm3": 4.0, "formation_energy_eV_per_atom": -2.302, "band_gap_eV": 5.31, "least_direct_gap_eV": 5.34, "magnetic_order": "none"}, "measured": ["Measured at an unlisted temperature: a = 7.518 Å and c = 5.360 Å (Han et al., Journal of Solid State Chemistry, 2016; COD 1561544). The relaxed volume is 3.4% smaller. In the measured cell, the relaxed fractional coordinates put every atom within 0.05 Å of its measured place."], "notes_on_the_results": {"notes": ["Relaxed Na₃WO₄Cl: space group P4/nmm, 18 atoms in the primitive cell, 16.26 Å³ per atom, 4.00 g/cm³", "Neighbours: Na1 has 4 O at 2.32 Å and 2 Cl at 2.56 and 2.72 Å [NaO₄Cl₂ octahedron, angles 83 to 97°]. Na2 has 4 O at 2.47 Å and 2 Cl at 2.77 Å [NaO₄Cl₂ octahedron, angles 79 to 101°]. W has 4 O at 1.78 Å [WO₄ tetrahedron]. O has 1 W at 1.78 Å and 3 Na (1 at 2.32 and 2 at 2.47 Å). Cl has 6 Na (1 at 2.56, 1 at 2.72 and 4 at 2.77 Å). The shortest Na–Na distance is 3.22 Å and Na–W 3.73 Å.", "Formation energy: −2.302 eV per atom, from bcc Na (space group Im-3m), bcc W (space group Im-3m), O₂ molecules and Cl₂ molecules.", "Magnetism: no moments survive from a start with parallel spins.", "Band gap (r²SCAN+D4): 5.31 eV, indirect, from Z to Γ. The least direct gap is 5.34 eV, at Γ."]}, "run_times": {"this_calculation": ["r²SCAN+D4 single point, 2 runs (18 atoms): 15 s (45 k-points, spin-polarised) and 19 s (175 k-points) on 4 vCPUs (Intel Xeon).", "r²SCAN+D4 relaxation (18 atoms, 45 k-points, 5 steps): 18 s on 4 vCPUs (Intel Xeon).", "r²SCAN+D4 single point with band energies (18 atoms, 45 k-points, bands at 44 k-points): 10 s on 16 vCPUs (Intel Xeon).", "r²SCAN+D4 single point with band energies (18 atoms, 45 k-points, bands at 16 k-points): 14 s on 4 vCPUs (Intel Xeon).", "Together these used 7.1 vCPU-minutes."]}}